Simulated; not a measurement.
{"series": "Ions by the loss of OH2 from Ga(OH2)X2, in the gas", "what_changes": "the ligand X", "about": "These values are gathered from the members' own records, and the series may have further members that aren't given here. A pair of members is compared in the methods that have both. The methods disagree on it if two put it in opposite orders, each by more than any stated margin, and it's otherwise too close to tell if one is within that margin. Signs are counted likewise. A percentage is null where the mean size is within the margin. Agreement between methods doesn't show that they're right.", "quantities": [{"quantity": "the threshold at 0 K of dissociative ionisation, in eV", "methods_and_checks": ["A threshold is the least energy that an electron has to bring for the parts at rest, with no barrier or resonance calculated, and a negative one means that the step gives out energy. Single points in PySCF, in a triple-zeta basis with diffuse functions (quadruple zeta for CCSD(T)), on ωB97X-D3(BJ) structures, with a shared spin–orbit shift and, unless the value is vertical, zero-point energy. A member may never have been made. Each ion has the lowest form that any start reached. Other isomers weren't searched for, and may lie lower. The check that follows covers only the members that are marked as within it. On 16 measured thresholds of dissociative ionisation (of halomethanes, three hydrides and three carbonyls), ωB97M-V is off by a mean of 0.25 eV (2.1%), which passes the limit of 3% that was set beforehand, as do its trends."], "members": [{"member": "e⁻ + GaH2(OH2) → GaH2⁺ + H2O + 2 e⁻ (X = H)", "ωB97M-V": 7.33, "PBE0-D3(BJ)": 7.42, "r²SCAN-D4": 7.59, "B2GP-PLYP-D3(BJ)": 7.32, "CCSD(T)": 7.37}, {"member": "e⁻ + GaMe2(OH2) → GaMe2⁺ + H2O + 2 e⁻ (X = Me)", "ωB97M-V": 6.18, "PBE0-D3(BJ)": 6.19, "r²SCAN-D4": 6.34, "B2GP-PLYP-D3(BJ)": 6.16, "CCSD(T)": 6.25}, {"member": "e⁻ + GaCl2(OH2) → GaCl2⁺ + H2O + 2 e⁻ (X = Cl)", "ωB97M-V": 8.72, "PBE0-D3(BJ)": 8.75, "r²SCAN-D4": 8.9, "B2GP-PLYP-D3(BJ)": 8.68, "CCSD(T)": 8.7}], "agreement": {"margin": 0.05, "all methods": {"on_each_member's_sign": {"agree": 3, "disagree": 0}, "on_each_pair's_order": {"agree": 3, "disagree": 0}}, "PBE0-D3(BJ) against ωB97M-V": {"on_each_member's_sign": {"agree": 3, "disagree": 0}, "on_each_pair's_order": {"agree": 3, "disagree": 0}, "mean_difference": 0.0433, "mean_absolute_difference_as_percent_of_the_mean_size": 0.6, "mean_absolute_difference_in_changes_between_members_as_percent_of_their_mean_size": 3.1}, "r²SCAN-D4 against ωB97M-V": {"on_each_member's_sign": {"agree": 3, "disagree": 0}, "on_each_pair's_order": {"agree": 3, "disagree": 0}, "mean_difference": 0.2, "mean_absolute_difference_as_percent_of_the_mean_size": 2.7, "mean_absolute_difference_in_changes_between_members_as_percent_of_their_mean_size": 3.9}, "B2GP-PLYP-D3(BJ) against ωB97M-V": {"on_each_member's_sign": {"agree": 3, "disagree": 0}, "on_each_pair's_order": {"agree": 3, "disagree": 0}, "mean_difference": -0.0233, "mean_absolute_difference_as_percent_of_the_mean_size": 0.3, "mean_absolute_difference_in_changes_between_members_as_percent_of_their_mean_size": 1.2}, "CCSD(T) against ωB97M-V": {"on_each_member's_sign": {"agree": 3, "disagree": 0}, "on_each_pair's_order": {"agree": 3, "disagree": 0}, "mean_difference": 0.03, "mean_absolute_difference_as_percent_of_the_mean_size": 0.6, "mean_absolute_difference_in_changes_between_members_as_percent_of_their_mean_size": 3.5}}}, {"quantity": "the threshold at 0 K of dissociative attachment, with the electron on what remains, in eV", "methods_and_checks": ["A threshold is the least energy that an electron has to bring for the parts at rest, with no barrier or resonance calculated, and a negative one means that the step gives out energy. Single points in PySCF, in a triple-zeta basis with diffuse functions (quadruple zeta for CCSD(T)), on ωB97X-D3(BJ) structures, with a shared spin–orbit shift and, unless the value is vertical, zero-point energy. A member may never have been made. Each ion has the lowest form that any start reached. Other isomers weren't searched for, and may lie lower. Thresholds of attachment aren't checked against measurements."], "members": [{"member": "e⁻ + GaH2(OH2) → GaH2⁻ + H2O (X = H)", "ωB97M-V": -0.81, "PBE0-D3(BJ)": -0.74, "r²SCAN-D4": -0.67, "B2GP-PLYP-D3(BJ)": -0.71, "CCSD(T)": -0.82}, {"member": "e⁻ + GaMe2(OH2) → GaMe2⁻ + H2O (X = Me)", "ωB97M-V": -0.69, "PBE0-D3(BJ)": -0.6, "r²SCAN-D4": -0.55, "B2GP-PLYP-D3(BJ)": -0.65, "CCSD(T)": -0.76}, {"member": "e⁻ + GaCl2(OH2) → GaCl2⁻ + H2O (X = Cl)", "ωB97M-V": -2.52, "PBE0-D3(BJ)": -2.4, "r²SCAN-D4": -2.31, "B2GP-PLYP-D3(BJ)": -2.46, "CCSD(T)": -2.52}], "agreement": {"margin": 0.05, "all methods": {"on_each_member's_sign": {"agree": 3, "disagree": 0}, "on_each_pair's_order": {"agree": 3, "disagree": 0}}, "PBE0-D3(BJ) against ωB97M-V": {"on_each_member's_sign": {"agree": 3, "disagree": 0}, "on_each_pair's_order": {"agree": 3, "disagree": 0}, "mean_difference": 0.0933, "mean_absolute_difference_as_percent_of_the_mean_size": 7.0, "mean_absolute_difference_in_changes_between_members_as_percent_of_their_mean_size": 2.7}, "r²SCAN-D4 against ωB97M-V": {"on_each_member's_sign": {"agree": 3, "disagree": 0}, "on_each_pair's_order": {"agree": 3, "disagree": 0}, "mean_difference": 0.163, "mean_absolute_difference_as_percent_of_the_mean_size": 12.2, "mean_absolute_difference_in_changes_between_members_as_percent_of_their_mean_size": 3.8}, "B2GP-PLYP-D3(BJ) against ωB97M-V": {"on_each_member's_sign": {"agree": 3, "disagree": 0}, "on_each_pair's_order": {"agree": 3, "disagree": 0}, "mean_difference": 0.0667, "mean_absolute_difference_as_percent_of_the_mean_size": 5.0, "mean_absolute_difference_in_changes_between_members_as_percent_of_their_mean_size": 3.3}, "CCSD(T) against ωB97M-V": {"on_each_member's_sign": {"agree": 3, "disagree": 0}, "on_each_pair's_order": {"agree": 3, "disagree": 0}, "mean_difference": -0.0267, "mean_absolute_difference_as_percent_of_the_mean_size": 2.0, "mean_absolute_difference_in_changes_between_members_as_percent_of_their_mean_size": 3.8}}}]}